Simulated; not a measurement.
{"formula": "Ac2NpPuN6", "space_group": "P2_1/c", "property": "Bader charges", "method": {"name": "r²SCAN, with Bader's analysis of the density", "program": "our DFT code", "known_error": "In our tests on over 100 crystals, our DFT code's and VASP's mean charges of an element differed by 0.01 e in the median, and by about 0.3 e at most, in perchlorates, where our DFT code's match a calculation with all the electrons."}, "notes": ["Sites are numbered by element in the order of the structure's list, and are given only where an element's atoms differ by 0.05 e or more.", "A Bader charge is not an oxidation state: in a salt it's usually smaller, and in an alloy it also counts how the atoms share the space.", "Our own script averages the atoms' charges, and gives any maximum of the density on a bond between two like atoms of a non-metal or metalloid to those atoms.", "The values leave out spin–orbit coupling.", "The remaining notes are on the crystal's structure and ground state.", "A partly filled 5f shell has several states in r²SCAN, and a calculation can end in one that is up to 0.1 eV per atom above the lowest, with another gap and another ranking of the magnetic orders.", "The ground state's moments on neptunium and plutonium are the spins alone, without the orbital moments that spin–orbit coupling brings. The real moments on neptunium and plutonium, and their order, may be quite different, or they may vanish.", "r²SCAN puts the filled 5f levels of neptunium and plutonium too high and the empty ones too low, so the real gap may be much wider than r²SCAN's.", "The ground state's two gaps alone don't show whether spin–orbit coupling has inverted the bands.", "With spin–orbit coupling a gap in r²SCAN is usually too narrow, unless the bands are inverted, so it needn't be nearer the real one than the gap without.", "r²SCAN can choose the wrong magnetic order, or give one to a crystal that really has none."], "structure": {"cell": {"a": 6.015, "b": 6.069, "c": 10.376, "beta": 124.33}, "sites": [["Ac", "4e", 0.2584, 0.0275, 0.7539], ["Np", "2a", 0, 0, 0], ["Pu", "2d", 0.5, 0, 0.5], ["N", "4e", 0.1615, 0.0125, 0.2304], ["N", "4e", 0.2873, 0.7002, 0.0369], ["N", "4e", 0.3082, 0.2141, 0.0342]], "relaxed_in": "r²SCAN", "starting_structure": "a calculated one from the Alexandria database"}, "values": {"mean_charges_e": {"Ac": 2.13, "Np": 2.29, "Pu": 2.17, "N": -1.45}, "charges_of_unlike_sites_e": {"N1": -1.47, "N2": -1.41, "N3": -1.48}, "mean_basin_volumes_Å3": {"Ac": 21.9, "Np": 14.6, "Pu": 14.4, "N": 13.9}}, "ground_state": {"method": "r²SCAN", "program": "our DFT code", "energy_above_hull_meV_per_atom": 2, "magnetic_order": "ferrimagnetic"}, "run_times": {"this_property": ["Our DFT code, r²SCAN single point with Bader charges (20 atoms, 120 k-points, spin-polarised): 2.3 min on 16 vCPUs (Intel Xeon)."]}}